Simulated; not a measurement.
{"formula": "Ge", "space_group": "P6_3/mmc", "property": "surface energy and work function", "of": {"face": "(1 0 -1 1)", "terminations": ["half a plane of Ge, with Ge at 0.51 Å and Ge at 1.15 Å beneath it as cut", "half a plane of Ge, with Ge at 1.41 Å beneath it as cut"]}, "method": {"name": "r²SCAN on a slab", "program": "dft", "known_error": "In our r²SCAN tests, work functions were 0.2 eV too low on average and up to 0.7 (37 faces of 16 crystals), and five elements' mean surface energies within 21% of measurement; compounds' are untested."}, "notes": ["The surface stress is rough: in our test on one face of a metal, it went from 0.8 to 1.9 N/m with the mesh and the thickness.", "The cut leaves half of one plane on each side, and a face that ends in a whole plane can have very different values.", "The cut breaks 10.1 Ge–Ge (2.45 to 2.47 Å) bonds per nm², for the two new faces together.", "The slab's two sides differ, so its energy and stress are their means, and any pair of numbers is in the order of the terminations.", "The slab is bare and stoichiometric. A learned potential (PET-OMat) chose its cut and starting positions, from which r²SCAN relaxed it, with its middle held. A reconstruction may have been missed, and no other thickness was tried."], "caution": "Some of these results are doubtful; see the notes after them.", "values": {"mean_surface_energy_J_per_m2": 1.25, "work_function_eV": [4.25, 4.53], "mean_tensile_surface_stress_averaged_over_directions_N_per_m": 0.6, "outer_atoms_move_out_from_slab_middle_A": [{"Ge": -0.22}, {"Ge": -0.13}]}, "measured": ["Measured on Ge (Fd-3m): surface energy 1.06 J/m² ({111} implied).", "Measured on Ge (Fd-3m): work function 4.56 eV.", "Measured on Ge (Fd-3m): work function 4.4 eV (300 K, undoped).", "Measured on Ge (Fd-3m): work function 4.62 eV (photoelectric threshold).", "Measured on Ge (diamond, Fd-3m): work function 5 eV.", "Measured on Ge (diamond, Fd-3m): work function 4.8 eV.", "Measured on Ge (Fd-3m): work function 4.85 eV."], "structure": {"cell": {"a": 3.996, "c": 6.603}, "sites": [["Ge", "4f", "1/3", "2/3", 0.063]], "relaxed_in": "r²SCAN", "starting_structure": "a calculated one from the Materials Project", "slab": {"atoms": 40, "thickness_A": 15.3, "surface_cell": {"a": 7.72, "b": 7.99, "gamma": 105.0}}}, "ground_state": {"method": "r²SCAN", "program": "dft", "energy_above_hull_meV_per_atom": 16, "magnetic_order": "none"}, "notes_on_the_results": {"notes": ["Relaxing moves Ge atoms by up to 1.2 Å, so the values are of a face that has rearranged, and may no longer end as it was cut.", "Another cut of this face gives 1.22 J/m², as the mean of its two sides.", "Another cut of this face gives 1.29 J/m².", "The remaining notes are on the crystal's structure and ground state.", "Another structure of this formula, a measured one (COD 9011999) in space group Fd-3m, lies 15 meV per atom below the crystal.", "In r²SCAN, a gap as narrow as this crystal's is often half the real one, or less."]}, "run_times": {"this_property": ["The learned potential PET-OMat, first guess at the structure, which DFT may not use (4 atoms): 10 s on 4 vCPUs (AMD EPYC).", "The learned potential PET-OMat, screening and relaxations of candidate slabs, 3 runs (at most 112 atoms): from 28 s (1 face) to 4.0 min (12 faces) on 16 vCPUs (AMD EPYC), summing to 5.2 min.", "r²SCAN relaxation in a fixed cell, 4 runs (cell with vacuum): from 26 s (20 atoms, 60 k-points, 7 steps) to 3.3 min (40 atoms, 25 k-points, 12 steps) on 16 vCPUs (AMD EPYC), summing to 5.2 min.", "r²SCAN relaxation in a fixed cell (8 atoms, 100 k-points, cell with vacuum, 4 steps): 12 s on 4 vCPUs (AMD EPYC).", "r²SCAN single point, 5 runs: from 20 s (8 atoms, 1,078 k-points) to 2.1 min (40 atoms, 49 k-points, cell with vacuum) on 16 vCPUs (AMD EPYC), summing to 4.2 min.", "r²SCAN single point, 4 runs: from 9 s (4 atoms, 1,960 k-points) to 42 s (4 atoms, 2,156 k-points) on 4 vCPUs (AMD EPYC), summing to 94 s.", "Together these used 4.0 vCPU-hours.", "These runs were for 5 cuts of its faces together."]}}